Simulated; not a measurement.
{"formula": "AuGaSe2", "space_group": "Cc", "property": "Bader charges", "method": {"name": "r²SCAN+rVV10, with Bader's analysis of the density", "program": "our DFT code", "known_error": "In our tests on over 100 crystals, our DFT code's and VASP's mean charges of an element differed by 0.01 e in the median, and by about 0.3 e at most, in perchlorates, where our DFT code's match a calculation with all the electrons."}, "notes": ["A Bader charge is not an oxidation state: in a salt it's usually smaller, and in an alloy it also counts how the atoms share the space.", "Our own script averages the atoms' charges, and gives any maximum of the density on a bond between two like atoms of a non-metal or metalloid to those atoms.", "The values leave out spin–orbit coupling.", "The remaining notes are on the crystal's structure and ground state.", "The gap in r²SCAN+rVV10 is typically 20 to 30% too narrow, by our tests."], "structure": {"cell": {"a": 9.032, "b": 8.814, "c": 6.415, "beta": 131.82}, "sites": [["Au", "4a", 0, 0.0166, 0], ["Ga", "4a", 0.0891, 0.3811, 0.4598], ["Se", "4a", 0.1682, 0.3662, 0.1684], ["Se", "4a", 0.2617, 0.1699, 0.794]], "relaxed_in": "r²SCAN+rVV10", "starting_structure": "a calculated one, made by putting other elements into a structure from the Materials Project or the Crystallography Open Database and relaxing it with the learned potential PET-OMat"}, "values": {"mean_charges_e": {"Au": 0.01, "Ga": 1.06, "Se": -0.53}, "mean_basin_volumes_Å3": {"Au": 25.2, "Ga": 14.0, "Se": 27.9}}, "ground_state": {"method": "r²SCAN+rVV10", "program": "our DFT code", "energy_above_hull_meV_per_atom": 43, "magnetic_order": "none"}, "run_times": {"this_property": ["Our DFT code, r²SCAN+rVV10 single point with Bader charges (8 atoms, 192 k-points): 36 s on 4 vCPUs (AMD EPYC)."]}}